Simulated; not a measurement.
{"material": "A free film of tetragonal (P4₂/nmc) HfO2 with (001) faces, 12 layers of cations thick, at its crystal's own lattice, bare", "series": ["A free film of tetragonal (P4₂/nmc) HfO2 with (001) faces, at its crystal's own lattice, bare. What changes is the thickness.", "A free film of HfO2 with faces that come from the fluorite cube's {100}, 12 layers of cations thick, at its crystal's own lattice, bare. What changes is the phase and its face.", "A free film of a compound in the phase tetragonal (P4₂/nmc) with (001) faces, 12 layers of cations thick, at its crystal's own lattice, bare. What changes is the compound."], "method": "Plane-wave PAW DFT in VASP 6.6.1, with static nuclei and a 600 eV cutoff, on a neutral periodic film of Hf24O48 with 14 Å of vacuum and a dipole correction. It was cut from the crystal's r²SCAN+rVV10 structure (indexed on a cell of 3.565, 3.565 and 5.157 Å at 90.0°, 90.0° and 90.0°), with a face of 5.042 × 5.042 Å at 90.0°. Energies are on a 2×2 k-mesh that is shifted off Γ. Levels are on a 2×2 one with Γ, which can miss a band's edge, and so are HSE06's energies, as differences from r²SCAN+rVV10's. One-shot HSE06 is HSE06's energy and levels on r²SCAN+rVV10's orbitals, without self-consistency. There is no vibrational energy, substrate or electrode. The learned potential PET-MAD, with an electrostatic term of ours, relaxed 153 arrangements of a face on 1 cut between the layers of cations, with the inside held, and then 18 whole films. It also relaxed 3 starts made from the forms that like films take at another thickness or strain, in a smaller cell or in a like compound. With steps from PET-MAD, r²SCAN+rVV10 relaxed 2 structures, and this is the lowest that keeps the phase. The others ended +0.00 eV from it. No larger cell was searched, and no other phase unless this film or a like one fell into it. Every atom was free, with no symmetry. The other functionals' values are single points on that structure and on its crystal's. By our own marks, a film keeps its phase if at most a twentieth of its middle layers' bonds break, as few are new, and as vectors they lie within 0.3 Å of the crystal's on average, and keep 40% of the differences between their lengths. A bond that moves by over 1.2 Å counts as broken.", "known_errors": ["r²SCAN+rVV10's bare surface energies, as means over Wulff shapes, against 17 measured on oxides, nearly all by calorimetry on powders: 28% off on average (our mark is 25%), and 7 are too large in size; the changes between them are 79% off (mark 50%), and 37 of 49 go the right way. This missed our marks. The measurements disagree too: monoclinic ZrO2 has 3.45 J/m² by its heat of solution (Radha et al., 2009), and 1.93 by that of adsorbing water (Drazin and Castro, 2015).", "r²SCAN+rVV10's shifts of the outer atoms, against 18 from diffraction on TiO2, Al2O3, MgO and ZnO: 64% off on average (our mark is 40%), and 12 are too large in size; 16 of 18 have the right sign. This missed our marks.", "The crystals' ionisation energies in HSE06, one-shot or self-consistent, against 9 from photoemission on oxides and GaN: 7% off on average (our mark is 10%), and 3 are too large in size; the changes between them are 71% off (mark 50%), and 24 of 27 go the right way. This missed our marks.", "A search with twice the effort, from another seed, found a lower form, by over 0.02 J/m², in 0 of 40 bare films that keep their phase. The largest gain was 0.00 J/m², or 0% of their mean surface energy.", "The records give the forms so found, but a film with no such start may have missed as much.", "In PBEsol, Quantum ESPRESSO's energies for each area differ from VASP's by 1.1% on average, in 82 of our bare films.", "On average over the 348 of our bare HfO2 films that had both, one-shot HSE06 differs from self-consistent HSE06 by 0.3% in the energy for each area, +0.05 eV (+0.6%) in the ionisation energy and +0.13 eV (+2.5%) in the gap.", "Another code, our DFT code, with its own PAW files, puts the polar, antipolar and tetragonal crystals' r²SCAN+rVV10 energies over the monoclinic's within 2.1 meV per cation of VASP's, and within 3.5%."], "thickness_at_the_crystal's_density_nm": 3.09, "r²SCAN+rVV10_phase": "Of the 80 bonds that its middle has as cut, it has broken 0, and it has made 0 new. As vectors they lie 0.01 Å from the crystal's, and have 103% of the differences between their lengths. The coordination there is 6.7. So it keeps its phase.", "energies": {"about": "The film's energy over that of its crystal, for the area of its two faces, so it's their mean.", "surface_energy_J_per_m2": {"r²SCAN+rVV10": 1.778, "r²SCAN": 1.484, "PBEsol": 1.445, "LDA": 1.755, "one-shot HSE06": 1.329, "spread_as_percent_of_the_main_value": 25}, "the_compound's_usual_phase": "monoclinic (P2₁/c)", "the_film's_energy_over_that_phase's_crystal_meV_per_cation": {"r²SCAN+rVV10": 362.9, "r²SCAN": 343.8, "PBEsol": 325.9, "LDA": 346.7, "one-shot HSE06": 331.2}, "its_own_crystal's_part_of_that_meV_per_cation": {"r²SCAN+rVV10": 127.8, "r²SCAN": 147.5, "PBEsol": 134.8, "LDA": 114.6, "one-shot HSE06": 155.5}}, "r²SCAN+rVV10_stress": {"about": "The film's stress beyond its crystal's, as the mean of its two faces. It's positive where a face would shrink, and x is along the cell's first axis.", "surface_stress_N_per_m": {"xx": 1.82, "yy": 1.82, "xy": -5.84}}, "levels_eV": {"the_top's_vacuum_over_the_bottom's": {"r²SCAN+rVV10": 0.0, "r²SCAN": 0.0, "PBEsol": 0.0, "LDA": 0.0}, "about_the_edges": "Against the vacuum beside each face. The film's own edges are its last filled and first empty levels, wherever in the film they lie. The crystal's edges are those of the bulk, placed by the mean potential at the middle layers' cations, so they leave out surface states and confinement.", "the_film's_own_edges": {"r²SCAN+rVV10": {"top": {"ionisation_energy": 7.68, "electron_affinity": 3.43}, "bottom": {"ionisation_energy": 7.68, "electron_affinity": 3.43}, "gap": 4.25}, "one-shot HSE06": {"top": {"ionisation_energy": 8.46, "electron_affinity": 2.94}, "bottom": {"ionisation_energy": 8.46, "electron_affinity": 2.95}, "gap": 5.52}}, "the_crystal's_edges": {"r²SCAN+rVV10": {"top": {"ionisation_energy": 8.39, "electron_affinity": 3.22}, "bottom": {"ionisation_energy": 8.39, "electron_affinity": 3.22}, "gap": 5.17}, "one-shot HSE06": {"top": {"ionisation_energy": 9.1, "electron_affinity": 2.75}, "bottom": {"ionisation_energy": 9.11, "electron_affinity": 2.76}, "gap": 6.35}}}, "r²SCAN+rVV10_structure": {"about": "Coordinations are Hoppe's effective ones, with their weighted bond lengths. An anion's charge is Bader's, with its hydrogens'. A face's anions are those down to 1.2 Å under its outer layer of cations.", "space_group_within_0.05_A": "P1", "its_cut_leaves_two_like_faces": true, "the_crystal": {"coordination": 6.8, "bond_A": 2.143, "bader_charge_e": 2.67, "anions": ["8 O on 4 cations at 2.21 Å, -1.33 e"]}, "layers_of_cations_from_the_top": {"coordination": [4.6, 5.9, 6.4, 6.6, 6.7, 6.7, 6.7, 6.7, 6.6, 6.4, 5.9, 4.6], "bond_A": [2.037, 2.101, 2.129, 2.137, 2.14, 2.141, 2.141, 2.14, 2.137, 2.129, 2.101, 2.038], "bader_charge_e": [2.58, 2.65, 2.66, 2.67, 2.67, 2.67, 2.67, 2.67, 2.67, 2.66, 2.65, 2.58]}, "spacings_between_them_A": [2.646, 2.597, 2.588, 2.583, 2.581, 2.581, 2.581, 2.583, 2.588, 2.598, 2.643], "their_changes_from_the_crystal's_percent": [2.6, 0.7, 0.4, 0.2, 0.1, 0.1, 0.1, 0.2, 0.4, 0.7, 2.5], "each_face's_anions_and_any_foreign_ones_inside": {"top": ["2 O on 2 cations at 2.01 Å, -1.26 e", "2 O on 3 cations at 2.11 Å, -1.32 e"], "bottom": ["2 O on 2 cations at 2.01 Å, -1.26 e", "2 O on 3 cations at 2.11 Å, -1.32 e"]}, "cell_A": [[5.042, 0.0, 0.0], [0.0, 5.042, 0.0], [0.0, 0.0, 44.4]], "fractional_positions": {"O": "0.7067 0.2908 0.8428; 0.2067 0.7908 0.8428; 0.7156 0.7817 0.8009; 0.2156 0.2817 0.8009; 0.7281 0.2692 0.7839; 0.2281 0.7692 0.7839; 0.2475 0.2501 0.7398; 0.7475 0.7501 0.7398; 0.7492 0.2487 0.7263; 0.2492 0.7487 0.7263; 0.2518 0.2472 0.6807; 0.7518 0.7472 0.6807; 0.2524 0.7468 0.6684; 0.7525 0.2468 0.6684; 0.2535 0.2468 0.6222; 0.7535 0.7468 0.6222; 0.2538 0.7469 0.6104; 0.7538 0.2468 0.6104; 0.2547 0.2467 0.5639; 0.7547 0.7468 0.5639; 0.2548 0.7467 0.5523; 0.7548 0.2467 0.5523; 0.7554 0.7469 0.5057; 0.2554 0.2469 0.5057; 0.2556 0.7470 0.4942; 0.7556 0.2470 0.4942; 0.2564 0.2475 0.4476; 0.7564 0.7475 0.4476; 0.2566 0.7477 0.4360; 0.7566 0.2477 0.4360; 0.2577 0.2486 0.3896; 0.7577 0.7486 0.3896; 0.2579 0.7489 0.3778; 0.7579 0.2489 0.3778; 0.7582 0.7497 0.3316; 0.2582 0.2497 0.3316; 0.7581 0.2503 0.3193; 0.2581 0.7503 0.3193; 0.7592 0.7544 0.2736; 0.2592 0.2544 0.2736; 0.2584 0.7563 0.2602; 0.7584 0.2563 0.2602; 0.7406 0.7743 0.2160; 0.2406 0.2743 0.2160; 0.2290 0.7859 0.1992; 0.7290 0.2859 0.1992; 0.7207 0.7942 0.1572; 0.2207 0.2942 0.1572", "Hf": "0.9539 0.0435 0.8217; 0.4539 0.5435 0.8217; 0.4993 0.9979 0.7621; 0.9994 0.4979 0.7621; 0.4996 0.4995 0.7036; 0.9996 0.9995 0.7036; 0.0030 0.4961 0.6453; 0.5030 0.9961 0.6453; 0.0042 0.9973 0.5872; 0.5042 0.4973 0.5872; 0.0050 0.4965 0.5290; 0.5050 0.9965 0.5290; 0.5063 0.4977 0.4709; 0.0063 0.9977 0.4709; 0.5066 0.9975 0.4128; 0.0066 0.4975 0.4128; 0.0086 0.9994 0.3546; 0.5086 0.4994 0.3546; 0.5062 0.0017 0.2963; 0.0062 0.5017 0.2963; 0.0105 0.0044 0.2378; 0.5104 0.5044 0.2378; 0.9682 0.5468 0.1783; 0.4681 0.0468 0.1783"}}, "run_times": ["a crystal's r²SCAN+rVV10 relaxation in VASP, with steps from PET-MAD (12 atoms): 264 s on 8 vCPUs (AMD EPYC).", "a search of the faces with the learned potential PET-MAD, 2 runs (72 atoms): 167 to 546 s each on 16 vCPUs (Intel Xeon).", "a film's r²SCAN+rVV10 relaxation in VASP, with steps from PET-MAD, 3 runs (72 atoms): 1,041 to 2,110 s each on 32 vCPUs (AMD EPYC, Intel Xeon).", "relaxations with the learned potential PET-MAD (72 atoms): 55 s on 8 vCPUs (Intel Xeon).", "a film's single points in VASP, in r²SCAN+rVV10, r²SCAN, PBEsol and the LDA, with Bader's charges by critic2 (72 atoms): 1,590 s on 32 vCPUs (AMD EPYC).", "a film's one-shot HSE06 single point in VASP, after one in r²SCAN+rVV10 (72 atoms): 1,457 s on 16 vCPUs (Intel Xeon).", "a crystal's single points in VASP, in r²SCAN+rVV10, r²SCAN, PBEsol and the LDA, with Bader's charges by critic2, 2 runs (12 atoms): 239 to 288 s each on 8 vCPUs (AMD EPYC).", "a crystal's one-shot HSE06 single point in VASP, after one in r²SCAN+rVV10, 3 runs (12 atoms): 135 to 173 s each on 8 vCPUs (AMD EPYC).", "a crystal's r²SCAN+rVV10 relaxation in VASP, with steps from PET-MAD (12 atoms): 473 s on 16 vCPUs (AMD EPYC).", "a crystal's single points in VASP, in r²SCAN+rVV10, r²SCAN, PBEsol and the LDA, with Bader's charges by critic2 (12 atoms): 176 s on 16 vCPUs (AMD EPYC)."]}